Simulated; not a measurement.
{"formula": "HfSiO4", "space_group": "I4_1/a", "property": "lattice thermal conductivity", "of": {"temperature_K": 300}, "method": {"name": "the phonons' Boltzmann equation with three-phonon, four-phonon and isotope scattering, and wave-like tunnelling between branches, on forces from r²SCAN", "program": "The DFT code, phono3py 4.13 and FourPhonon 1.3, with our own scripts for the force constants", "known_error": "In our test of r²SCAN near 300 K on 44 crystals that are bonded in three dimensions, it lay typically 13% above single crystals' measured values and 50% above polycrystals', and one in ten was off by a factor of 2."}, "notes": ["The conductivity is a mean over directions, for the perfect lattice as it is at 0 K, whether or not that survives to this temperature.", "The force constants were fitted to the forces in 118 randomly displaced supercells, with Born charges found by perturbation theory with r²SCAN.", "The strongest bonds set the cubic forces' share, which says little of a loosely held atom.", "The carriers' medians are weighted by the heat that each mode carries, and that of the free path needn't be the product of the other two. These medians follow whichever modes still carry the heat, so more scattering can raise them.", "Branches are counted from the lowest at each wavevector.", "The phonons' mesh has 810 wavevectors, and a listed mode's share of the heat is that of all its equivalent wavevectors together. The modes nearest Γ also stand for the longer waves that the mesh misses, so their shares, and those of the lowest frequencies, depend on the mesh.", "Tunnelling between branches is in the conductivity, and is left out of the shares of the heat and of the medians.", "The crystal is taken as perfectly ordered, and any mixing of its elements on one kind of site, as in a solid solution, would usually lower the conductivity, and greatly if their masses differ widely.", "Wavevectors q are in the reciprocal axes of the conventional cell.", "The values leave out spin–orbit coupling.", "The remaining notes are on the crystal's structure and ground state.", "The gap in r²SCAN is typically 20 to 30% too narrow, by our tests."], "structure": {"origin_choice": 2, "cell": {"a": 4.72, "c": 10.461}, "sites": [["Hf", "4a", 0, 0.25, 0.125], ["Si", "4b", 0, 0.25, 0.625], ["O", "16f", 0.1577, 0.0103, 0.2975]], "relaxed_in": "r²SCAN", "starting_structure": "a calculated one from the Alexandria database"}, "values": {"conductivity_W_per_m_K": 16, "conductivity_by_axis_W_per_m_K": {"a": 18, "b": 18, "c": 11}, "isotopically_pure_conductivity_W_per_m_K": 16, "conductivity_in_100_nm_grains_W_per_m_K": 8.4, "conductivity_by_axis_within_one_100_nm_grain_W_per_m_K": {"a": 9.2, "b": 9.2, "c": 6.7}, "frequency_below_which_heat_is_carried_in_100_nm_grains_cm-1": {"50%": 105, "90%": 417}, "percent_of_heat_by_the_lowest_three_branches_in_100_nm_grains": 64, "lattice_thermal_diffusivity_mm2_per_s": 5.5, "isochoric_heat_capacity_MJ_per_m3_K": 2.81, "heat_carriers": {"median_free_path_nm": 87, "median_speed_km_per_s": 3.6, "median_lifetime_ps": 21, "percent_of_heat_capacity_that_carries_half_the_heat": 0.75}, "frequency_below_which_heat_is_carried_cm-1": {"50%": 76, "90%": 306}, "percent_of_heat_by_frequency_cm-1": {"0 to 50": 23, "50 to 100": 45, "100 to 150": 14, "150 to 200": 5, "200 to 250": 1, "250 to 300": 3, "300 to 350": 3, "350 to 400": 2, "400 to 450": 2, "over 450": 4}, "percent_of_heat_by_branch": {"1": 25, "2": 28, "3": 27, "4": 2, "5": 2, "6": 2, "7 to 36": 14}, "modes_that_carry_the_most_heat": [{"branch": 3, "at": "q = (1/9, 0, 0)", "equivalent_wavevectors": 4, "frequency_cm-1": 61, "speed_km_per_s": 7.5, "lifetime_ps": 61, "percent_of_heat": 7.9}, {"branch": 3, "at": "q = (1/9, 0, 1/5)", "equivalent_wavevectors": 8, "frequency_cm-1": 72, "speed_km_per_s": 6.7, "lifetime_ps": 28, "percent_of_heat": 4.6}, {"branch": 2, "at": "q = (1/9, 0, 0)", "equivalent_wavevectors": 4, "frequency_cm-1": 34, "speed_km_per_s": 4.6, "lifetime_ps": 85, "percent_of_heat": 4.2}, {"branch": 1, "at": "q = (1/9, 0, 1/5)", "equivalent_wavevectors": 8, "frequency_cm-1": 39, "speed_km_per_s": 3.8, "lifetime_ps": 59, "percent_of_heat": 3.1}, {"branch": 2, "at": "q = (1/9, 1/9, 0)", "equivalent_wavevectors": 4, "frequency_cm-1": 45, "speed_km_per_s": 4.0, "lifetime_ps": 94, "percent_of_heat": 2.9}, {"branch": 2, "at": "q = (1/9, 0, 1/5)", "equivalent_wavevectors": 8, "frequency_cm-1": 42, "speed_km_per_s": 4.2, "lifetime_ps": 45, "percent_of_heat": 2.9}, {"branch": 3, "at": "q = (1/9, 1/9, 0)", "equivalent_wavevectors": 4, "frequency_cm-1": 85, "speed_km_per_s": 7.0, "lifetime_ps": 29, "percent_of_heat": 2.6}, {"branch": 3, "at": "q = (1/9, 1/9, 1/5)", "equivalent_wavevectors": 8, "frequency_cm-1": 92, "speed_km_per_s": 6.4, "lifetime_ps": 18, "percent_of_heat": 2.5}], "heat_capacity_weighted_anharmonic_linewidth_percent_of_frequency": 0.89, "cubic_forces_at_classical_thermal_displacements_percent_of_harmonic": 11, "four_phonon_percent_of_heat_carrying_phonons_scattering": 2, "tunnelling_percent_of_conductivity": 2}, "measured": ["Measured on HfSiO4 (I41/amd): thermal conductivity 13.3 W/(m K) (polycrystal, 97.6% dense, 303 K, laser flash and hot disk).", "Measured on HfSiO4 (I41/amd): thermal conductivity 11 W/(m K) (polycrystal, 295 K)."], "ground_state": {"method": "r²SCAN", "program": "dft", "energy_above_hull_meV_per_atom": 71, "magnetic_order": "none"}, "notes_on_the_results": {"notes": ["The conductivity would be 2% higher without four-phonon scattering, and 1% lower in the relaxation-time approximation.", "Our own correction for the longest sound waves, which phono3py's mesh samples poorly, gives 16% of the conductivity.", "The grains' walls are taken to scatter every phonon. The conductivity in grains includes 0.30 W/(m K) of tunnelling, which was calculated again with the walls' scattering added to the modes' widths. The values by axis within one grain include tunnelling.", "By the fitted force constants, the lowest optical mode at Γ is 151 cm⁻¹, moving the atoms mostly perpendicular to c, with 96% of its kinetic energy on Hf; and the lowest mode of the waves that double the cell, at the zone-boundary point q = (0, 0, 1), is 89 cm⁻¹, moving the atoms mostly perpendicular to c, with 83% of its kinetic energy on Hf and 11% on O. A mode can be low because its atoms are heavy, so these shares needn't show which atom is held most loosely.", "A separate calculation of its harmonic spectrum, by frozen waves, found no imaginary mode at its own wavevectors.", "The remaining notes are on the crystal's structure and ground state.", "The crystal lies 71 meV per atom above another structure of this formula, a measured one (COD 9000852) in space group I4_1/amd."]}, "run_times": {"this_property": ["Drawing of randomly displaced supercells: 2 s on 4 vCPUs (AMD EPYC).", "r²SCAN single point, 34 runs (60 atoms): from 7 s to 13 s (both of those: 2×2×2 k-mesh) on 16 vCPUs (AMD EPYC), summing to 5.2 min.", "r²SCAN single point, 88 runs: from 10 s (36 atoms, 6 k-points) to 26 s (48 atoms, 12 k-points) on 4 vCPUs (AMD EPYC), summing to 25 min.", "r²SCAN DFPT permittivity and Born charges with their ground state (12 atoms, 75 k-points, further k-points of its own for the field's response): 6 s on 16 vCPUs (AMD EPYC).", "phono3py and FourPhonon, phonon Boltzmann transport with three-phonon scattering and randomly sampled four-phonon processes, after a fit of force constants to given forces (12 atoms, 810 three-phonon q-points): 2.8 min on 16 vCPUs (AMD EPYC).", "Together these used 3.8 vCPU-hours."]}}